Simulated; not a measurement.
{"formula": "MgCd2S3", "space_group": "Imm2", "property": "relaxed structure and formation energy", "method": {"name": "r²SCAN", "program": "dft", "known_error": "On compounds other than oxides and halides in our tests, it missed measured formation enthalpies by 0.06 eV per atom and volumes by 1.6% on average. Its competing phases and elements may have used one too. Put on one zero, their energies agreed within 0.13 meV per atom in nine of ten, but about one magnetic run in fifty ended in another state."}, "notes": ["A learned potential took the relaxation's first steps, and DFT finished it. No distortion of lower symmetry was looked for, except any that an order of spins or orbitals brings, so the crystal may be unstable against one.", "The hull is built from a list of measured and predicted phases of these elements, in the same method. Most of those were relaxed by a learned potential and then loosely by DFT, which in a few left the potential's cell as it was.", "A label such as S1 counts that element's sites, in the structure's order.", "The formation energy is relative to hcp Mg, hcp Cd and orthorhombic S₈.", "The gap in r²SCAN is typically 20 to 30% too narrow, by our tests."], "structure": {"cell": {"a": 4.107, "b": 12.308, "c": 5.796}, "sites": [["Mg", "2a", 0, 0, 0], ["Cd", "4d", 0, 0.3347, 0.0031], ["S", "2b", 0, 0.5, 0.2676], ["S", "4d", 0, 0.162, 0.2444]], "relaxed_in": "r²SCAN", "before_relaxation": {"source": "a calculated one from the Alexandria database", "space_group": "Imm2", "cell": {"a": 4.138, "b": 12.399, "c": 5.841}, "sites": [["Mg", "2a", 0, 0, 0], ["Cd", "4d", 0, 0.3348, 0.0033], ["S", "2b", 0, 0.5, 0.2685], ["S", "4d", 0, 0.1618, 0.2441]]}}, "values": {"formation_energy_eV_per_atom": -1.086, "energy_above_hull_meV_per_atom": 12, "cohesive_energy_eV_per_atom": 3.21, "band_gap_eV": 2.24, "gap_is_direct": true, "least_direct_gap_eV": 2.24, "density_g_per_cm3": 3.91, "volume_Å3_per_atom": 24.42, "magnetic_order": "none", "dimensions_of_bonding": 3, "is_polar": true, "nearest_neighbours_Å": {"Mg–S": 2.45, "Cd–S": 2.54}, "neighbours": {"Mg": "4 S (2 at 2.45 and 2 at 2.46 Å) [MgS₄ tetrahedron]", "Cd": "4 S (3 at 2.54 and 1 at 2.55 Å) [CdS₄ tetrahedron]", "S1": "2 Mg at 2.46 Å and 2 Cd at 2.55 Å", "S2": "1 Mg at 2.45 Å and 3 Cd at 2.54 Å"}, "lowest_mixture_of_other_formulas": [{"formula": "CdS", "space_group": "P6_3mc", "share_of_atoms": 0.667, "formation_energy_eV_per_atom": -0.81, "structure_is_from": "the Materials Project"}, {"formula": "MgS", "space_group": "Fm-3m", "share_of_atoms": 0.333, "formation_energy_eV_per_atom": -1.677, "structure_is_from": "the Materials Project"}], "energy_above_that_mixture_meV_per_atom": 12}, "notes_on_the_results": {"notes": ["Through its 4 S, Mg shares corners with 2 Mg (Mg–S–Mg 113°) and 10 Cd. Through its 4 S, Cd shares corners with 5 Mg and 7 Cd (Cd–S–Cd 106 to 108°).", "Another structure of this formula, one from Alexandria in space group Cmc2_1, lies 5 meV per atom below the crystal, which counts as a tie, and has nearly the same volume.", "No moments survive from a start with parallel spins.", "The band gap is direct, at Γ."]}, "run_times": {"relaxation_and_ground_state": ["The learned potential PET-MAD, first guess at the structure, which DFT may not use (6 atoms): 15 s on 4 vCPUs (AMD EPYC).", "r²SCAN single point, 2 runs (6 atoms): 8 s (64 k-points, spin-polarised) and 10 s (243 k-points) on 4 vCPUs (AMD EPYC).", "r²SCAN relaxation (6 atoms, 64 k-points, 3 steps): 8 s on 4 vCPUs (AMD EPYC).", "r²SCAN single point with band energies, 2 runs (6 atoms, 64 k-points): 5 s (bands at 4 k-points) and 10 s (bands at 91 k-points) on 4 vCPUs (AMD EPYC).", "Together these used 3.7 vCPU-minutes."]}}